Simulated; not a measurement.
{"subject": "a clean grain boundary", "material": "Nb (bcc)", "boundary": "Σ9 (552)/(-1-12)[1-10] asymmetric tilt boundary", "method": "Plane-wave PAW DFT in our DFT code, at 0 K, without vibrations or spin–orbit coupling. The cell is a periodic bicrystal of 63 atoms, with two equivalent boundaries about 14 Å apart. r²SCAN relaxed its atoms (to 0.01 eV/Å, from a shaken start in place of the program's test for saddles) and its third vector, with the other two held at r²SCAN's bulk lattice. The boundary's energy is the bicrystal's excess over the perfect crystal, on the same k-points in the plane. The work of separation is the energy to part one boundary into two faces in the same repeat, so it has no plastic work and no larger reconstruction. The faces are as the cut leaves them, and may keep part of the boundary. r²SCAN relaxed the faces on a coarser mesh, and their energy is on the bicrystal's. The values in PBEsol and RPBE are single points on r²SCAN's structures, scaled evenly to each method's own bulk volume. The bicrystal's mesh has 90 k-points, a Gaussian smearing of 0.15 eV is extrapolated to none, and the smooth cutoff's middle is 450 eV in r²SCAN, 450 eV in PBEsol and 450 eV in RPBE. The search for lower electronic states was on for these energies.", "search": "Potentials only proposed the structures. 3,745 trials, many with annealing, varied the grains' slide and the boundary's number of atoms, in repeats of up to 2 coincidence cells. Most ran on the learned potential NEP89, and the learned potential PET-MAD ranked the best. The first two searches, which were independent, ended on the same energy. r²SCAN relaxed 6 candidates, and this is the lowest that ended soundly, or the simplest within 0.003 J/m² plus 0.7% of it. The cut is the weakest that the potential found among 41 flat and wavy ones, with the two weakest compared in r²SCAN.", "lab_check": "This sort missed its lab check, of clean boundaries in metals. The median of three of our higher-energy boundaries stood for a polycrystal. The energies were measured hot, and ours are at 0 K. Works of separation are unchecked.", "our_tests": "These are of samples from all our crystals. Of 62 boundaries searched again, about three times as long and from other seeds, 4 fell by 3 to 5% in energy and no other by over 1%. In 30, grains 1.7 times as thick changed the energy by 1.3% on average (at most 6.5%), and the excess volume by 0.03 Å (10% of its mean). Relaxing 13 again, with no symmetry and the program's own tolerances and test for saddles, left 12 within 0.5%, while one grain of the other transformed. On six, VASP's r²SCAN was within 3% of our DFT code's in the work of separation, and in the energy within 4%, or 0.003 J/m² for a twin of 0.02.", "geometry": {"disorientation_deg": 38.9, "lower_grain's_directions": {"x": "[1-10]", "y": "[11-5]"}, "r²SCAN_lattice_constants_A": [3.303, 3.303, 3.303], "in_series": ["the misorientation of the (114) twin, on other planes through [1-10], at 54.7° (the plane's inclination to (114))"]}, "boundary_energy_J_m2": {"r²SCAN": 1.225, "PBEsol": 1.296, "RPBE": 1.176}, "work_of_separation_J_m2": {"r²SCAN": 3.87, "PBEsol": 4.06, "RPBE": 3.3}, "agreement": "The methods agree on the sign of the boundary's energy, and span 10% of r²SCAN's value. The methods agree on the sign of the work of separation, and span 20% of r²SCAN's value.", "r²SCAN_plain_faces": {"about": "r²SCAN relaxed the perfect crystal's slab, 14 Å thick or more and in its smallest repeat, at the flat cut on this plane that the potential found weakest. Where the grains' planes differ, it's the mean of their two slabs. The work to those faces is the work of that cleaving less the boundary's energy.", "work_of_cleaving_the_perfect_crystal_J_m2": 4.97, "work_of_separation_to_those_faces_J_m2": 3.74}, "r²SCAN_form": {"about": "A bond joins atoms within 3.99 Å. An atom is disturbed if its nearest shells, of twelve or more atoms, lie, as a root mean square, over a tenth of the shortest bond from their places in either grain. A hole's radius is the distance from its middle to the nearest nucleus. Counts are for one boundary.", "excess_volume_A3_per_A2": 0.13, "repeat_in_coincidence_cells": 1, "repeat's_area_A2": 40.1, "the_boundary's_plane_is": "no mirror or glide plane", "disturbed_atoms_per_nm2": 27.4, "net_bonds_missing_per_nm2": 7.5, "bonds_cut_in_separation_per_nm2": 54.9, "shortest_distances_A": {"bicrystal": {"Nb–Nb": 2.47}, "bulk": {"Nb–Nb": 2.86}}, "roomiest_hole's_radius_A": {"bicrystal": 2.13, "bulk": 1.85}}, "r²SCAN_sites": {"about": "The 12 most disturbed of the boundary's unlike sites, and then the bulk's.", "columns": ["element", "height_over_the_boundary_A", "in_each_repeat", "bonds", "shortest_bond_A", "mean_bond_A", "voronoi_volume_A3", "bader_charge_e"], "rows": [["Nb", 0.38, 1, 11, 2.52, 2.9, 17.4, -0.25], ["Nb", -0.81, 1, 12, 2.47, 2.98, 17.0, -0.34], ["Nb", 0.03, 1, 14, 2.85, 3.1, 19.0, 0.03], ["Nb", -0.7, 1, 16, 2.83, 3.22, 20.4, 0.21], ["Nb", 1.41, 1, 14, 2.77, 3.1, 18.1, -0.15], ["Nb", -2.11, 1, 12, 2.52, 2.97, 17.4, -0.22], ["Nb", 1.64, 1, 13, 2.47, 3.05, 18.1, -0.13], ["Nb", 1.18, 1, 15, 2.85, 3.16, 19.7, 0.23], ["Nb", -1.35, 1, 14, 2.77, 3.1, 19.0, 0.1], ["Nb", -2.26, 1, 14, 2.79, 3.11, 19.3, 0.08], ["Nb", 2.66, 1, 14, 2.81, 3.07, 18.9, 0.14], ["Nb", 2.79, 1, 13, 2.77, 3.02, 17.9, -0.12], ["Nb", "bulk", null, 14, 2.86, 3.05, 18.0, 0.0]]}, "r²SCAN_other_forms": [{"repeat_in_coincidence_cells": 2, "boundary_energy_J_m2": 1.29, "excess_volume_A3_per_A2": 0.14}, {"repeat_in_coincidence_cells": 2, "boundary_energy_J_m2": 1.307, "excess_volume_A3_per_A2": 0.16}], "r²SCAN_structure": {"about": "The relaxed bicrystal, in Cartesian Å. One boundary lies at z = 14.29, and the other at about -1.", "cell": [[4.672, 0.0, 0.0], [0.0, 8.583, 0.0], [-2.336, 3.926, 28.572]], "atoms": ["Nb 1.17 7.31 0.09", "Nb 1.17 4.17 0.63", "Nb 3.50 2.64 1.39", "Nb 1.17 1.12 1.55", "Nb 3.50 8.08 2.04", "Nb 1.17 6.47 2.55", "Nb 3.50 4.94 2.94", "Nb 1.17 3.33 3.43", "Nb 3.50 1.71 3.93", "Nb 1.17 8.73 4.29", "Nb 3.50 7.14 4.75", "Nb 1.17 5.54 5.22", "Nb 3.50 3.97 5.64", "Nb 1.17 2.38 6.12", "Nb 3.50 9.37 6.58", "Nb 1.17 7.79 6.98", "Nb 3.50 6.20 7.45", "Nb 1.17 4.61 7.93", "Nb 3.50 3.04 8.35", "Nb 1.17 1.45 8.82", "Nb 3.50 8.44 9.28", "Nb 1.17 6.87 9.64", "Nb 3.50 5.25 10.14", "Nb 1.17 3.65 10.63", "Nb 3.50 2.11 11.01", "Nb 1.17 9.09 11.53", "Nb 3.50 7.47 12.02", "Nb 1.17 5.94 12.18", "Nb 3.50 4.41 12.93", "Nb 3.50 9.85 13.48", "Nb 1.17 2.86 13.58", "Nb 1.17 8.43 14.32", "Nb 1.17 5.57 14.67", "Nb -1.17 7.28 15.47", "Nb -1.17 4.37 15.70", "Nb -1.17 10.18 15.93", "Nb 1.17 3.43 16.95", "Nb 1.17 9.14 17.08", "Nb 1.17 6.37 17.09", "Nb -1.17 8.18 18.35", "Nb -1.17 5.33 18.37", "Nb -1.17 11.10 18.43", "Nb 1.17 4.37 19.70", "Nb 1.17 10.09 19.72", "Nb 1.17 7.21 19.76", "Nb -1.17 9.12 21.05", "Nb -1.17 6.25 21.07", "Nb -1.17 3.39 21.09", "Nb 1.17 5.29 22.38", "Nb 1.17 11.00 22.42", "Nb 1.17 8.14 22.44", "Nb -1.17 9.99 23.71", "Nb -1.17 7.18 23.77", "Nb -1.17 4.33 23.79", "Nb 1.17 6.14 25.05", "Nb 1.17 11.95 25.06", "Nb 1.17 9.08 25.19", "Nb -1.17 10.91 26.21", "Nb -1.17 8.14 26.44", "Nb -1.17 5.23 26.67", "Nb 1.17 6.94 27.47", "Nb 1.17 4.08 27.82", "Nb 1.17 9.64 28.56"]}, "run_times": ["search for the boundary's low forms, on the learned potential NEP89 (in LAMMPS) and the learned potential PET-MAD, 2 runs: 645 to 650 s each on 16 vCPUs (AMD EPYC).", "r²SCAN relaxation of the bulk, in our DFT code (1 atoms): 16 s on 16 vCPUs (AMD EPYC).", "r²SCAN relaxation of one form of the boundary, with single points of it and of the perfect crystal, in our DFT code, 6 runs (58 to 126 atoms): 289 to 2,210 s each on 16 vCPUs (AMD EPYC, Intel Xeon, Intel Xeon 6975P-C).", "r²SCAN single points of the bicrystal and the perfect crystal, in our DFT code (63 atoms): 3,788 s on 16 vCPUs (Intel Xeon).", "search for the weakest cut, on the learned potential PET-MAD (63 atoms): 69 s on 16 vCPUs (AMD EPYC).", "r²SCAN relaxation and single point of the cleaved cell, in our DFT code, 3 runs (32 to 63 atoms): 457 to 2,563 s each on 16 vCPUs (AMD EPYC, Intel Xeon).", "PBEsol relaxation of the bulk, in our DFT code (1 atoms): 12 s on 16 vCPUs (AMD EPYC).", "PBEsol single points of the bicrystal and the perfect crystal, in our DFT code (63 atoms): 38 s on one H100.", "PBEsol single point of the cleaved cell, in our DFT code (63 atoms): 24 s on one H100.", "RPBE relaxation of the bulk, in our DFT code (1 atoms): 12 s on 16 vCPUs (AMD EPYC).", "RPBE single points of the bicrystal and the perfect crystal, in our DFT code (63 atoms): 41 s on one H100.", "RPBE single point of the cleaved cell, in our DFT code (63 atoms): 32 s on one H100.", "r²SCAN single points of the bicrystal and the perfect crystal, in our DFT code, 2 runs (120 to 124 atoms): 75 to 123 s each on one H100.", "search for the perfect crystal's weakest flat cut, on the learned potential PET-MAD (32 atoms): 23 s on 8 vCPUs (Intel Xeon).", "r²SCAN relaxation and single point of the cleaved cell, in our DFT code (11 atoms): 295 s on 8 vCPUs (Intel Xeon)."]}